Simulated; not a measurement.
{"formula": "RuRh2", "space_group": "I4/mmm", "property": "optical response and colour of a metal", "method": {"name": "r²SCAN", "program": "dft", "known_error": "In our tests on 21 metals, its reflectance near 633 nm missed the measured one by 4 percentage points in the median, but by 19 to 28 in copper, TiN and AuAl₂, and in an earlier test by 38 in VN."}, "notes": ["The spectrum is that of independent particles, without local fields or spin–orbit coupling. The free electrons' damping isn't calculated, but taken as 0.1 eV. The transitions between bands are smeared by 0.1 eV, and their lifetimes, which would smooth peaks and dips, are left out.", "A reflectance is a flat surface's at normal incidence, and the colour is that of its mirror reflection in daylight. They and ε are means over polarisations. The film is free-standing and has that mean ε, and the sunlight is AM1.5G. The sphere is far smaller than the wavelength, and a value for a range is a mean over photon energy.", "The lowest plasmon is taken as the first energy at which ε₁ rises through zero with an ε₂ under 2, or under 5 if that zero is sharp. The strongest peak of energy loss can lie far higher. Over 8 eV ε₁ often grazes zero, so the plasmon can be many eV wide, and another zero could have counted. Its energy hasn't been tested against measurement."], "structure": {"cell": {"a": 2.68, "c": 11.402}, "sites": [["Ru", "2a", 0, 0, 0], ["Rh", "4e", 0, 0, 0.3372]], "relaxed_in": "r²SCAN", "starting_structure": "a calculated one from the Alexandria database"}, "values": {"unscreened_plasma_energy_of_free_electrons_eV": 8.46, "least_unscreened_plasma_energy_over_polarisations_eV": 7.14, "polarisation_of_plasmon_and_onset": "across c", "lowest_plasmon_eV": 9.48, "interband_onset_eV": null, "reflectance_percent": {"450 nm": 77, "550 nm": 81, "633 nm": 80, "650 nm": 80}, "permittivity_at_633_nm": {"ε1": -36, "ε2": 41}, "interband_ε2": {"0.5 eV": 216, "0.75 eV": 147, "1 eV": 90, "1.25 eV": 66, "1.5 eV": 51, "2 eV": 39, "3 eV": 19, "5 eV": 3.9}, "plasmonic_quality_−ε1/ε2_at_633_nm": 0.87, "colour_CIELAB": {"L*": 92, "a*": -1, "b*": 2, "C*": 3}, "sunlight_absorbed_by_an_opaque_piece_percent": 18, "daylight_through_a_10_nm_film_percent": 8, "width_of_hyperbolic_range_eV": 0.0, "absorption_of_a_small_sphere_in_water_um2_per_um3": {"400 to 700 nm": 5.8, "700 to 1350 nm": 1.4}, "mean_interband_ε2_from_800_to_2500_nm": 107}, "ground_state": {"method": "r²SCAN", "program": "dft", "energy_above_hull_meV_per_atom": 9, "magnetic_order": "none"}, "notes_on_the_results": {"notes": ["The free electrons' plasma energy is 8.46 eV (9.0 across c and 7.1 along c). The plasmon is given for light polarised across c, where the crystal conducts best. With the transitions between bands, the lowest plasmon lies at 9.48 eV, where that polarisation's ε₁ rises through zero and ε₂, with the free electrons' part, is 1.1.", "For light polarised across c, the ε₂ of the transitions between bands is already over 1 at 0.3 eV, the lowest energy that is looked at, so no onset is given. A clear window, in which it stays under 1 just above the plasmon, is looked for only where the plasmon lies under 5 eV.", "The absorption of a small sphere of it in water has no strong, clear peak between 0.5 and 5 eV, but rises to 61 μm² per μm³ by 5 eV. The sphere's plasmon needs ε₁ near −3.5 and a small ε₂."]}, "run_times": {"this_property": ["r²SCAN single point with independent-particle optics (3 atoms, 1,600 k-points, 56 bands, k·p interpolation between the k-points): 48 s on 4 vCPUs (AMD EPYC)."]}}